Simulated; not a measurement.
{"formula": "SrRh3BAs", "space_group": "Cmcm", "property": "optical response and colour of a metal", "method": {"name": "r²SCAN", "program": "dft", "known_error": "In our tests on 21 metals, its reflectance near 633 nm missed the measured one by 4 percentage points in the median, but by 19 to 28 in copper, TiN and AuAl₂, and in an earlier test by 38 in VN."}, "notes": ["The spectrum is that of independent particles, without local fields or spin–orbit coupling. The free electrons' damping isn't calculated, but taken as 0.1 eV. The transitions between bands are smeared by 0.1 eV, and their lifetimes, which would smooth peaks and dips, are left out.", "A reflectance is a flat surface's at normal incidence, and the colour is that of its mirror reflection in daylight. They and ε are means over polarisations. The film is free-standing and has that mean ε, and the sunlight is AM1.5G. The sphere is far smaller than the wavelength, and a value for a range is a mean over photon energy.", "The lowest plasmon is taken as the first energy at which ε₁ rises through zero with an ε₂ under 2, or under 5 if that zero is sharp. The strongest peak of energy loss can lie far higher. Over 8 eV ε₁ often grazes zero, so the plasmon can be many eV wide, and another zero could have counted. Its energy hasn't been tested against measurement."], "values": {"unscreened_plasma_energy_of_free_electrons_eV": 2.45, "least_unscreened_plasma_energy_over_polarisations_eV": 2.28, "polarisation_of_plasmon_and_onset": "along c", "lowest_plasmon_eV": 14.26, "interband_onset_eV": null, "reflectance_percent": {"450 nm": 43, "550 nm": 51, "633 nm": 51, "650 nm": 51}, "permittivity_at_633_nm": {"ε1": 2.4, "ε2": 19}, "interband_ε2": {"0.5 eV": 21, "0.75 eV": 26, "1 eV": 29, "1.25 eV": 28, "1.5 eV": 22, "2 eV": 19, "3 eV": 11, "5 eV": 6.1}, "colour_CIELAB": {"L*": 76, "a*": -2, "b*": 6, "C*": 7}, "sunlight_absorbed_by_an_opaque_piece_percent": 49, "daylight_through_a_10_nm_film_percent": 27, "width_of_hyperbolic_range_eV": 0.0, "absorption_of_a_small_sphere_in_water_um2_per_um3": {"400 to 700 nm": 17, "700 to 1350 nm": 5.1}, "mean_interband_ε2_from_800_to_2500_nm": 26}, "structure": {"cell": {"a": 5.784, "b": 12.199, "c": 5.808}, "sites": [["Sr", "4c", 0, 0.2485, 0.25], ["Rh", "4c", 0, 0.6915, 0.25], ["Rh", "8e", 0.2527, 0, 0], ["B", "4c", 0, 0.5257, 0.25], ["As", "4c", 0, 0.8846, 0.25]], "relaxed_in": "r²SCAN", "starting_structure": "a calculated one from the Alexandria database"}, "ground_state": {"method": "r²SCAN", "program": "dft", "energy_above_hull_meV_per_atom": 89, "magnetic_order": "none"}, "notes_on_the_results": {"notes": ["The free electrons' plasma energy is 2.45 eV (2.3 along a, 2.5 along b and 2.6 along c). The plasmon is given for light polarised along c, where the crystal conducts best. That polarisation's ε₁ first rises through zero at 0.39 eV, but with an ε₂ of 32 that is too damped to count as a plasmon. The lowest zero that is sharp, or has little loss, is the plasmon at 14.26 eV.", "Up to 8 eV, the mean ε₂ of the transitions between bands has a local peak of 30 at 1.1 eV. For light polarised along c, the ε₂ of the transitions between bands is already over 1 at 0.3 eV, the lowest energy that is looked at, so no onset is given. A clear window, in which it stays under 1 just above the plasmon, is looked for only where the plasmon lies under 5 eV.", "At 633 nm, by axis, ε is 6.2 + 15i along a, −2.3 + 22i along b and 3.3 + 21i along c. Depending on the polarisation, it reflects 44% along a, 57% along b and 52% along c, a contrast of 14 points by the unrounded values.", "The absorption of a small sphere of it in water has no strong, clear peak between 0.5 and 5 eV, but rises to 55 μm² per μm³ by 5 eV. The sphere's plasmon needs ε₁ near −3.5 and a small ε₂.", "From 1.65 eV to 3.90 eV, ε₁ is negative for one polarisation and positive for another, and that is the widest of several such stretches. But to count as hyperbolic it has to be larger in size than ε₂ in both, and no such range is 0.05 eV wide. Within that stretch it comes nearest at 2.89 eV, where ε is 2.5 + 11i along a, −3.6 + 11i along b and 4.1 + 12i along c."]}, "run_times": {"this_property": ["r²SCAN single point with independent-particle optics (12 atoms, 288 k-points, 182 bands, k·p interpolation between the k-points): 2.5 min on 4 vCPUs (Intel Xeon)."]}}